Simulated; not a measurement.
{"material": "Ag(111) on VSi₂(0001) (C40 structure)", "family": "metal films on silicides and a germanide", "design": {"metal": "Ag(111)", "substrate": "VSi2(0001)"}, "interface": "Ag(111) on VSi₂(0001) (C40 structure)", "metal_structure": "fcc", "model": "A clean film on a clean face, at 0 K. It is strained to a common cell with at least six of its atoms to a layer, and never to a smaller one or a multiple of that, even where the two lattices match, so it usually meets the face at many different sites. The work of adhesion is the work to part them, or twice the metal's surface energy if that is less. The contact angle follows from it by the Young–Dupré equation.", "method": "r²SCAN+rVV10 with PAW at 450 eV, in the DFT code. The learned potential PET-MAD searched for the face's reconstruction and the film's placing, and DFT relaxed the lowest that it found, with the ceramic's lower half held and the film's outer layers rigid. There is no dipole correction. Each material's crystal and surface energy, and an insulator's band edges, were calculated once beforehand, and aren't among this design's timed runs.", "check_against_measurements": {"summary": "No measurement of wetting was found for these crystals, so the values are unchecked. On insulating oxides and halides, the same method's changes were 0.73 J/m² off, against 0.84 for predicting none.", "properties": {}}, "known_limit": "The work to part is the strained film's, while the metal's surface energy is the unstrained one. The contact angle, the cap on the work of adhesion and any interface energy therefore mix the two, and may be biased where the strain changes the film's area by over 5%, as it does in this cell. The size of that bias wasn't calculated.", "work_of_adhesion_J_per_m2": 2.0, "work_to_part_J_per_m2": 2.0, "work_to_part_before_sides_relax_J_per_m2": 2.09, "work_to_part_by_PET_MAD_J_per_m2": 1.83, "contact_angle_degrees": 52, "metal_surface_energy_J_per_m2": 1.24, "ceramic_surface_energy_mean_of_both_faces_J_per_m2": 2.53, "first_layer_above_highest_ceramic_atom_angstrom": 2.29, "first_layer_to_nearest_ceramic_atom": {"Ag–V": {"least_angstrom": 2.7, "mean_angstrom": 2.99}, "Ag–Si": {"least_angstrom": 2.53, "mean_angstrom": 2.7}}, "in_the_top_angstrom_of_a_cell_of_the_bare_face": "2 Si and 1 V", "area_angstrom2": 53.1, "film_principal_strains": [0.0273, 0.0273], "angle_as_laid_between_film_shortest_in_plane_bond_and_face_shortest_repeat_degrees": 10.9, "k_mesh": [4, 4, 1], "crystals": ["VSi₂ is indexed in P6422, with a = 4.522 Å, c = 6.320 Å, as DFT relaxed it. It started from the Crystallography Open Database's entry 1532198, which PET-MAD relaxed first."], "structure_relaxed_by_PET_MAD": {"cell_angstrom": [[0.0, -7.832, 0.0], [6.783, -3.916, 0.0], [0.0, 0.0, 31.062]], "elements": ["V", "V", "V", "Si", "Si", "Si", "Si", "Si", "Si", "V", "V", "V", "Si", "Si", "Si", "Si", "Si", "Si", "V", "V", "V", "Si", "Si", "Si", "Si", "Si", "Si", "V", "V", "V", "Si", "Si", "Si", "Si", "Si", "Si", "V", "V", "V", "Si", "Si", "Si", "Si", "Si", "Si", "V", "V", "V", "Si", "Si", "Si", "Si", "Si", "Si", "Ag", "Ag", "Ag", "Ag", "Ag", "Ag", "Ag", "Ag", "Ag", "Ag", "Ag", "Ag", "Ag", "Ag", "Ag", "Ag", "Ag", "Ag", "Ag", "Ag", "Ag", "Ag", "Ag", "Ag", "Ag", "Ag", "Ag", "Ag"], "positions_angstrom": [[2.263, -7.831, 5.642], [0.002, -3.915, 5.642], [4.524, -3.915, 5.642], [6.766, -10.419, 5.501], [4.505, -6.503, 5.501], [2.244, -2.587, 5.501], [2.283, -5.244, 5.5], [0.022, -1.327, 5.5], [4.544, -9.16, 5.5], [3.393, -5.874, 7.688], [1.132, -1.958, 7.688], [5.654, -9.79, 7.688], [1.168, -4.554, 7.658], [5.69, -4.554, 7.658], [3.429, -8.47, 7.658], [1.096, -7.194, 7.658], [5.618, -7.194, 7.658], [3.357, -3.278, 7.658], [1.13, -5.874, 9.778], [5.652, -5.874, 9.778], [3.391, -1.958, 9.778], [3.417, -7.194, 9.778], [1.156, -3.278, 9.778], [5.678, -3.278, 9.778], [5.627, -8.47, 9.778], [3.366, -4.554, 9.778], [1.105, -0.638, 9.778], [2.26, -7.833, 11.884], [-0.0, -3.917, 11.883], [4.52, -3.917, 11.884], [0.009, -6.561, 11.878], [4.518, -6.551, 11.879], [2.267, -2.642, 11.889], [2.259, -5.192, 11.887], [0.005, -1.283, 11.88], [4.516, -9.106, 11.878], [3.392, -5.869, 13.986], [1.133, -1.962, 13.985], [5.653, -9.792, 13.95], [1.16, -4.554, 14.002], [5.68, -4.554, 13.971], [3.416, -8.474, 13.997], [1.108, -7.195, 13.996], [5.626, -7.193, 13.966], [3.362, -3.282, 14.011], [1.123, -5.9, 16.05], [5.663, -5.878, 16.01], [3.395, -9.765, 16.062], [3.455, -7.176, 16.121], [1.131, -3.289, 16.172], [5.612, -11.11, 16.061], [5.698, -8.472, 16.048], [3.394, -4.548, 16.198], [1.081, -0.648, 16.14], [7.223, -13.914, 18.487], [6.272, -11.074, 18.513], [5.239, -16.174, 18.528], [4.292, -13.371, 18.515], [10.138, -14.504, 18.654], [9.127, -19.526, 18.41], [8.204, -16.695, 18.618], [6.882, -15.568, 20.875], [5.921, -12.791, 20.838], [4.987, -9.994, 20.903], [3.974, -15.045, 20.854], [9.811, -16.164, 20.919], [8.815, -13.338, 20.868], [7.879, -18.415, 20.861], [6.572, -17.272, 23.209], [5.603, -14.475, 23.209], [4.634, -11.678, 23.209], [3.665, -8.881, 23.209], [9.479, -17.832, 23.209], [8.51, -15.035, 23.209], [7.541, -12.237, 23.209], [7.218, -13.916, 25.562], [6.249, -11.118, 25.562], [5.28, -16.154, 25.562], [4.311, -13.356, 25.562], [10.125, -14.475, 25.562], [9.156, -19.51, 25.562], [8.187, -16.713, 25.562]]}, "structure_relaxed_by_DFT": {"cell_angstrom": [[0.0, -7.832, 0.0], [6.783, -3.916, 0.0], [0.0, 0.0, 31.062]], "elements": ["V", "V", "V", "Si", "Si", "Si", "Si", "Si", "Si", "V", "V", "V", "Si", "Si", "Si", "Si", "Si", "Si", "V", "V", "V", "Si", "Si", "Si", "Si", "Si", "Si", "V", "V", "V", "Si", "Si", "Si", "Si", "Si", "Si", "V", "V", "V", "Si", "Si", "Si", "Si", "Si", "Si", "V", "V", "V", "Si", "Si", "Si", "Si", "Si", "Si", "Ag", "Ag", "Ag", "Ag", "Ag", "Ag", "Ag", "Ag", "Ag", "Ag", "Ag", "Ag", "Ag", "Ag", "Ag", "Ag", "Ag", "Ag", "Ag", "Ag", "Ag", "Ag", "Ag", "Ag", "Ag", "Ag", "Ag", "Ag"], "positions_angstrom": [[2.263, -7.831, 5.642], [0.002, -3.915, 5.642], [4.524, -3.915, 5.642], [6.766, -10.419, 5.501], [4.505, -6.503, 5.501], [2.244, -2.587, 5.501], [2.283, -5.244, 5.5], [0.022, -1.327, 5.5], [4.544, -9.16, 5.5], [3.393, -5.874, 7.688], [1.132, -1.958, 7.688], [5.654, -9.79, 7.688], [1.168, -4.554, 7.658], [5.69, -4.554, 7.658], [3.429, -8.47, 7.658], [1.096, -7.194, 7.658], [5.618, -7.194, 7.658], [3.357, -3.278, 7.658], [1.13, -5.874, 9.778], [5.652, -5.874, 9.778], [3.391, -1.958, 9.778], [3.417, -7.194, 9.778], [1.156, -3.278, 9.778], [5.678, -3.278, 9.778], [5.627, -8.47, 9.778], [3.366, -4.554, 9.778], [1.105, -0.638, 9.778], [2.261, -7.831, 11.893], [0.001, -3.916, 11.887], [4.52, -3.913, 11.888], [0.011, -6.56, 11.885], [4.517, -6.548, 11.884], [2.266, -2.639, 11.898], [2.256, -5.191, 11.896], [0.003, -1.281, 11.885], [4.51, -9.102, 11.885], [3.389, -5.865, 14.008], [1.132, -1.958, 14.006], [5.653, -9.79, 13.956], [1.163, -4.552, 14.013], [5.681, -4.559, 13.981], [3.416, -8.467, 14.015], [1.105, -7.195, 14.016], [5.624, -7.181, 13.973], [3.36, -3.277, 14.025], [1.099, -5.893, 16.067], [5.662, -5.879, 16.043], [3.42, -9.758, 16.081], [3.473, -7.157, 16.153], [1.139, -3.276, 16.202], [5.589, -11.108, 16.061], [5.716, -8.471, 16.035], [3.384, -4.554, 16.24], [1.059, -0.658, 16.179], [7.211, -13.895, 18.475], [6.27, -11.054, 18.511], [5.253, -16.198, 18.521], [4.299, -13.404, 18.51], [10.132, -14.501, 18.655], [9.13, -19.533, 18.393], [8.228, -16.698, 18.612], [6.891, -15.562, 20.822], [5.919, -12.785, 20.781], [4.984, -9.994, 20.86], [3.978, -15.055, 20.805], [9.82, -16.169, 20.872], [8.817, -13.333, 20.82], [7.884, -18.412, 20.809], [6.565, -17.277, 23.108], [5.596, -14.48, 23.108], [4.627, -11.683, 23.108], [3.658, -8.885, 23.108], [9.472, -17.836, 23.108], [8.503, -15.039, 23.108], [7.534, -12.242, 23.108], [7.211, -13.92, 25.46], [6.242, -11.123, 25.46], [5.273, -16.158, 25.46], [4.304, -13.361, 25.46], [10.118, -14.48, 25.46], [9.149, -19.515, 25.46], [8.18, -16.718, 25.46]]}, "run_times": ["search of a film's placings with PET-MAD (82 atoms): 40 s on 16 vCPUs (AMD EPYC).", "r²SCAN+rVV10 relaxation of a slab, 5 runs (28 to 82 atoms): 54 to 399 s each on 16 vCPUs (AMD EPYC, Intel Xeon)."]}